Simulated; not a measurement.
{"formula": "LiMg2Pt5", "space_group": "I4/mmm", "property": "relaxed structure and formation energy", "method": {"name": "r²SCAN", "program": "our DFT code", "known_error": "On alloys and other crystals with few anions or none in our tests, it missed measured formation enthalpies by 0.05 eV per atom and volumes by 1.5% on average. Its competing phases and elements may have used any of our builds. Put on one zero, their energies agreed within 0.13 meV per atom in nine of ten, but about one magnetic run in fifty ended in another state."}, "notes": ["A learned potential took the relaxation's first steps, and DFT finished it. No distortion of lower symmetry was looked for, except any that an order of spins or orbitals brings, so the crystal may be unstable against one.", "The values with spin–orbit coupling rest on a further run, with no atom moved. All the others leave it out. In our tests on six compounds, our DFT code and VASP differed by 0.01 eV per atom on average in the coupling's effect on the formation energy.", "The hull is built from a list of measured and predicted phases of these elements, in the same method. Most of those were relaxed by a learned potential and then loosely by DFT, which in a few left the potential's cell as it was.", "In our tests the cohesive energies of 22 transition metals missed by 0.4 eV per atom on average, and a compound carries its elements' errors in proportion.", "The states at the Fermi level are averaged over about 0.1 eV.", "A label such as Pt1 counts that element's sites, in the structure's order.", "The formation energy is relative to bcc Li, hcp Mg and fcc Pt.", "Our list of phases has no other structure of this formula, so none was compared."], "structure": {"cell": {"a": 5.59, "c": 7.627}, "sites": [["Li", "2a", 0, 0, 0], ["Mg", "4c", 0, 0.5, 0], ["Pt", "2b", 0, 0, 0.5], ["Pt", "8f", 0.25, 0.25, 0.25]], "relaxed_in": "r²SCAN", "before_relaxation": {"source": "a calculated one from the Alexandria database", "space_group": "I4/mmm", "cell": {"a": 5.669, "c": 7.612}, "sites": [["Li", "2a", 0, 0, 0], ["Mg", "4c", 0, 0.5, 0], ["Pt", "2b", 0, 0, 0.5], ["Pt", "8f", 0.25, 0.25, 0.25]]}}, "values": {"formation_energy_eV_per_atom": -0.71, "energy_above_hull_meV_per_atom": 0, "cohesive_energy_eV_per_atom": 4.89, "band_gap_eV": 0.0, "states_at_fermi_level_per_eV_per_atom": 0.56, "unenhanced_sommerfeld_coefficient_mJ_per_K2_per_mol_of_atoms": 1.33, "density_g_per_cm3": 14.36, "volume_Å3_per_atom": 14.9, "magnetic_order": "none", "formation_energy_with_spin_orbit_eV_per_atom": -0.682, "band_gap_with_spin_orbit_eV": 0.0, "states_at_fermi_level_with_spin_orbit_per_eV_per_atom": 0.49, "dimensions_of_bonding": 3, "is_polar": false, "nearest_neighbours_Å": {"Li–Pt": 2.75, "Mg–Pt": 2.75, "Pt–Pt": 2.75}, "neighbours": {"Li": "8 Pt at 2.75 Å and 4 Mg at 2.80 Å [cuboctahedron]", "Mg": "10 Pt (8 at 2.75 and 2 at 2.80 Å) and 2 Li at 2.80 Å [cuboctahedron]", "Pt1": "8 Pt at 2.75 Å and 4 Mg at 2.80 Å [cuboctahedron]", "Pt2": "2 Li at 2.75 Å, 4 Mg at 2.75 Å and 6 Pt (2 at 2.75 and 4 at 2.80 Å) [cuboctahedron]"}, "shortest_distances_of_other_pairs_Å": {"Mg–Mg": 3.81}, "lowest_mixture_of_other_formulas": [{"formula": "Li3Pt5", "space_group": "R-3m", "share_of_atoms": 0.333, "formation_energy_eV_per_atom": -0.578, "structure_is_from": "Alexandria"}, {"formula": "MgPt3", "space_group": "Pm-3m", "share_of_atoms": 0.333, "formation_energy_eV_per_atom": -0.625, "structure_is_from": "the Materials Project"}, {"formula": "MgPt", "space_group": "P4/mmm", "share_of_atoms": 0.333, "formation_energy_eV_per_atom": -0.912, "structure_is_by_analogy": true}], "energy_above_that_mixture_meV_per_atom": -5}, "notes_on_the_results": {"notes": ["The relaxed crystal is itself among the listed phases, one from Alexandria.", "No lower state came from starting with parallel or opposed spins."]}, "run_times": {"relaxation_and_ground_state": ["The learned potential PET-MAD, first guess at the structure, which DFT may not use (8 atoms): 11 s on 4 vCPUs (Intel Xeon).", "Our DFT code, r²SCAN single point, 11 runs: from 4 s (8 atoms, 75 k-points, spin-polarised) to 27 s (16 atoms, 150 k-points, spin-polarised, light settings) on 4 vCPUs, summing to 2.6 min.", "Our DFT code, r²SCAN single point (8 atoms, 7×7×7 k-mesh, spin-polarised, light settings): 7 s on 16 vCPUs (Intel Xeon).", "Our DFT code, r²SCAN relaxation (8 atoms, 7×7×7 k-mesh, 4 steps): 10 s on 16 vCPUs (Intel Xeon).", "Our DFT code, r²SCAN relaxation (8 atoms, 9×9×9 k-mesh, 4 steps): 17 s on 4 vCPUs (Intel Xeon).", "Our DFT code, r²SCAN single point with band energies (8 atoms, 7×7×7 k-mesh, bands at 163 k-points): 25 s on 4 vCPUs (Intel Xeon).", "Our DFT code, r²SCAN single point with density of states (8 atoms, 6×6×6 k-mesh, 12×12×12 k-mesh for the density of states): 7 s on 4 vCPUs (AMD EPYC 9R45).", "Our DFT code, r²SCAN+SOC single point with density of states (8 atoms, 6×6×6 k-mesh, 12×12×12 k-mesh for the density of states): 3 s on one H100 GPU.", "Together these used 19 vCPU-minutes and 3 s of an H100."]}}